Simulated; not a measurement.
{"formula": "SmCoGa2", "space_group": "Cmmm", "property": "magnetic ground state among collinear orders", "method": {"name": "r²SCAN", "program": "our DFT code", "known_error": "On metals of V to Ni other than oxides and halides in our tests, it told rightly whether a magnet has a net moment or is an antiferromagnet in 82 of 96, made strong magnets' net moments 14% too large on average, and gave moments to 13 of 22 that have no magnetic order. Its competing phases and elements may have used one too. Put on one zero, their energies agreed within 0.13 meV per atom in nine of ten, but about one magnetic run in fifty ended in another state."}, "notes": ["The moments are spins alone, and a site's is that within a sphere whose radius is about 0.4 of its atom's shortest bond.", "Sm is calculated as trivalent, with its 4f electrons held in the core, so their moment and levels are left out. Its PAW file is pslibrary's, regenerated with an added f projector that was set by agreement with VASP.", "r²SCAN puts the magnetic metals Cr, Fe and Co too low in energy beside many of their compounds, so one that has been made can seem unstable, most of all where that element is among its competing phases.", "r²SCAN can give a metal moments that are too large, or that the real one lacks, and can choose the wrong order."], "caution": "Some of these results are doubtful; see the notes after them.", "structure": {"cell": {"a": 4.115, "b": 17.623, "c": 4.092}, "sites": [["Sm", "4i", 0, 0.3557, 0], ["Co", "4j", 0, 0.0723, 0.5], ["Ga", "2a", 0, 0, 0], ["Ga", "2c", 0.5, 0, 0.5], ["Ga", "4j", 0, 0.2083, 0.5]], "relaxed_in": "r²SCAN", "starting_structure": "a calculated one from the Materials Project"}, "values": {"magnetic_order_without_4f_moments": "antiferromagnetic", "kind_of_order_is_decided_in_this_method": true, "net_moment_without_4f_moments_μB_per_formula_unit": 0.0, "site_moments_without_4f_moments_μB": {"Co": [1.29, -1.29]}, "list_of_orders": [{"order": "the ground state's order (spins opposed in all of the Co–Co pairs at 2.54 Å, all at 4.08 Å and half at 6.57 Å)", "energy_meV_per_magnetic_atom": -70}, {"order": "spins opposed in all of the Co–Co pairs at 2.54 Å, half at 4.08 Å and all at 6.57 Å (1.0 μB on Co)", "energy_meV_per_magnetic_atom": -31}, {"order": "spins opposed in all of the Co–Co pairs at 2.54 Å, half at 4.08 Å and half at 6.57 Å (1.0 μB on Co)", "energy_meV_per_magnetic_atom": -30}, {"order": "spins opposed in all of the Co–Co pairs at 2.54 Å, half at 4.08 Å and none at 6.57 Å (0.9 μB on Co)", "energy_meV_per_magnetic_atom": -21}, {"order": "parallel spins (0.2 μB on Co)", "energy_meV_per_magnetic_atom": 0}]}, "ground_state": {"method": "r²SCAN", "program": "our DFT code", "energy_above_hull_meV_per_atom": 67}, "notes_on_the_results": {"notes": ["By their coarse meshes of k-points, the list's energies can be several meV off.", "Spins are opposed in all of the Co–Co pairs at 2.55 Å.", "This is the lowest state found from 14 collinear starts. The list's distances and energies, per Co, are from rougher runs with fewer k-points, on the structure relaxed from parallel spins. With the two compared states relaxed and with the full k-points, this state lies 78 meV per Co below the state without moments. The list leaves out further states, from −8.8 up.", "In its magnetic order, a distortion strains the crystal by up to 0.2% and shifts atoms by up to 0.01 Å, which is averaged out in the structure that is given."]}}